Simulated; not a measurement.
{"step": "CH3CH2OH* + F* → CH3CH2O* + HF*", "face": "Ir(111)", "about": "Part of a network of reactions for the thermal atomic layer deposition of Ir on itself. The slab was cut from the crystal at rev-vdW-DF2's lattice (a = 3.859 Å), and is 11.1 Å thick, with its lowest 67% of atoms held. In rev-vdW-DF2's tests of this slab with Cl, CO and an adatom, a finer k-mesh than the energies' moved an energy of adsorption by up to 0.02 eV (1.0%), a wider cell (where the site was the same) by 0.05 eV (2.3%), and more held layers by 0.06 eV (2.9%), where the percentages are of those energies' mean size.", "method": "Plane-wave PAW DFT in our DFT code. rev-vdW-DF2 made the structures and vibrations, from starts that learned potentials proposed, and r²SCAN+rVV10, optB88-vdW and RPBE are single points on those structures. optB88-vdW is close kin to rev-vdW-DF2, so their agreement shows little, and RPBE has no dispersion, so it binds large fragments too weakly. A star marks what is adsorbed. Each fragment is alone in its cell on a clean face, where a film that grows is crowded and rough. Energies are electronic, with no zero-point energy unless they say so. The slab is Ir96, with its lowest 64 atoms held, in a cell of 1.03 nm² by 27.5 Å, with a dipole correction. Its k-mesh is 2×2 shifted for structures and 3×3 shifted for energies, which are extrapolated from a Gaussian smearing of 0.2 eV. Each energy had a search for lower electronic states. rev-vdW-DF2's also tested for a magnet, and the other methods have spin only where it found one. Wavenumbers are with the slab held still, so by the reduced mass the stretch of a bond to one of its atoms is too low, by up to about half where that atom is much the lighter. Reactants and products are each at their lowest found, and apart, from runs that aren't among those timed here. Atoms count as bonded within 1.22 times the sum of their covalent radii plus 0.1 Å, and hollows of different stacking aren't told apart.", "search": "The learned potential PET-MAD began 18 scans and 40 guesses with the bonds half made, and refined the lowest, which it also tried at 24 other places. Another learned potential climbed from 32 copies of the lowest tops. DFT tried 4 of the lowest paths, and a lower one may exist. Moves between sites and conformers are taken to be faster than the step. One calculator jumped between all these structures, which is the likely cause of any warning on its trajectory's energy.", "known_errors": ["Against 15 barriers of small molecules on Ru, Rh, Ir and NiAl, derived from measurements (three are those of functionals that match molecular beams, one of them RPBE), the mean absolute error was 0.41 eV (46% of the mean size) in rev-vdW-DF2, 0.50 (55%) in r²SCAN+rVV10, 0.35 (39%) in optB88-vdW and 0.16 (18%) in RPBE. On average rev-vdW-DF2 put the 7 from the gas 0.56 eV (77%) too low, the 5 splittings on the surface 0.29 eV (31%) too low and the 3 recombinations 0.28 eV (22%) too high. In rev-vdW-DF2, 29 differences between them of over 0.2 eV (0.87 on average) were 58% off, and 86% had the right sign. So rev-vdW-DF2 missed our pass mark (0.2 eV and 25%, with differences under 50% off and 85% right in sign). RPBE met it. Trends between faces are barely tested. No measured case had a halogen, a precursor or a large ligand, or was on Mo or a silicide.", "A random 162 steps were searched again on PET-MAD alone, about three times as hard and from another seed. In rev-vdW-DF2 its top was over 0.1 eV lower (about 14% of a typical barrier) in 24, and that much higher in 11. Only 10 of the lower ones were converged saddles that lead to the products, and those were at most 0.5 eV lower.", "As a test of the program alone, VASP made r²SCAN+rVV10 single points on the same structures for 1099 steps of smaller fragments without spin. Its barriers differed from our DFT code's by a mean 0.004 eV (0.6% of their mean size), and by at most 0.03."], "outcome": "The top is a saddle that was converged on DFT's forces, with a negative curvature along its mode. DFT relaxations from its two sides gave the structures before and after it. Those could stop at 0.05 eV/Å, so either may be a shelf and no true minimum.", "top_above_the_reactants_eV": {"rev-vdW-DF2": 0.14, "r²SCAN+rVV10": 0.24, "optB88-vdW": 0.16, "RPBE": 0.1, "range": "0.14 eV, 87% of their mean size (0.10 eV without RPBE)"}, "reaction_energy_eV": {"rev-vdW-DF2": 0.18, "r²SCAN+rVV10": 0.26, "optB88-vdW": 0.22, "RPBE": 0.15, "range": "0.11 eV, 54% of their mean size (0.08 eV without RPBE)", "signs": "agree"}, "rates": {"about": "By transition-state theory, at kT/h over the highest in free energy of the top and the two sides, with no tunnelling, diffusion or count of equivalent paths. Where two fragments meet, a constant is per site, and is to be multiplied by both coverages. The adsorbate's atoms vibrate harmonically on a rigid slab, with imaginary modes and those under 50 cm⁻¹ raised to that, which understates the entropy of what is loosely bound.", "°C": [200, 300, 400], "forward": {"rev-vdW-DF2_zero_point_change_to_the_top_eV": -0.09, "rev-vdW-DF2_prefactor_over_the_top_at_300_°C_per_s": "3.2e+13", "log10_rate_constant_per_s": {"rev-vdW-DF2": [12.9, 13.1, 13.1], "r²SCAN+rVV10": [11.9, 12.2, 12.5], "optB88-vdW": [12.6, 12.9, 13.1], "RPBE": [13.0, 13.1, 13.1], "range": [1.1, 0.9, 0.6], "range_without_RPBE": [1.0, 0.9, 0.6]}}, "backward": {"rev-vdW-DF2_zero_point_change_to_the_top_eV": -0.02, "rev-vdW-DF2_prefactor_over_the_top_at_300_°C_per_s": "1.9e+12", "log10_rate_constant_per_s": {"rev-vdW-DF2": [12.9, 12.8, 12.6], "r²SCAN+rVV10": [12.7, 12.6, 12.6], "optB88-vdW": [13.0, 12.9, 12.8], "RPBE": [12.6, 12.5, 12.4], "range": [0.4, 0.4, 0.4], "range_without_RPBE": [0.3, 0.3, 0.2]}}}, "in_rev-vdW-DF2": {"apart": {"CH3CH2OH*": "O to 1 Ir", "F*": "F to 1 Ir", "CH3CH2O*": "O to 3 Ir", "HF*": "no bond to the slab"}, "along_the_path": {"before": {"eV_against_the_top_on_the_structures_mesh": -0.74, "parting_O8–H9_Å": 1.03, "forming_H9–F10_Å": 1.46, "bonded": "O to 1 Ir; F to 1 Ir"}, "top": {"eV_against_the_top_on_the_structures_mesh": 0.0, "parting_O8–H9_Å": 2.37, "forming_H9–F10_Å": 0.94, "bonded": "O to 2 Ir"}, "after": {"eV_against_the_top_on_the_structures_mesh": -0.15, "parting_O8–H9_Å": 3.58, "forming_H9–F10_Å": 0.95, "bonded": "O to 3 Ir"}}, "at_the_top": {"bonds_to_the_slab_Å": {"O8–Ir(s)": [2.14, 2.15]}, "own_bonds_Å": {"C1–C5": 1.51, "C5–O8": 1.45}, "bader_charge_e": -0.39, "bader_charges_e": {"C1": 0.03, "C5": 0.44, "O8": -0.92, "F10": -0.72}, "work_function_eV": {"clean": 5.75, "with_it": 5.61}, "d_band_centre_of_the_bonded_atoms_when_clean_eV": -2.13, "largest_move_of_a_slab_atom_Å": 0.08, "wavenumbers_cm-1": "180i 23 53 63 79 97 138 195 217 256 273 370 502 782 835 974 1068 1101 1232 1312 1353 1397 1422 1439 2732 2942 2968 3011 3025 3684", "structure_Å": "C1 0.00 0.00 3.63; H2 0.61 -0.36 4.47; H3 -0.87 0.53 4.04; H4 0.61 0.70 3.04; C5 -0.44 -1.17 2.79; H6 -1.05 -1.90 3.35; H7 0.43 -1.71 2.35; O8 -1.29 -0.70 1.71; H9 -3.47 -1.19 2.48; F10 -3.67 -1.39 3.38; Ir(s) -1.80 -1.95 0.06; Ir(s) -0.46 0.39 0.06"}}, "notes": ["In rev-vdW-DF2, optB88-vdW, RPBE the top lies below the reactants or the products, so the barrier is only the rise to the higher of those."], "notes_on_the_results": {"doubts": ["The minimum just before the top, with the reactants side by side, lies 0.59 eV below them apart, so the barrier from there is that much higher."]}, "run_times": ["a search for a fragment's poses with the learned potential PET-MAD (105 atoms): 680 s on 16 vCPUs (AMD EPYC).", "a search for a step's saddles with the learned potential PET-MAD (106 atoms): 2,234 s on 16 vCPUs (AMD EPYC).", "rev-vdW-DF2 search for a saddle and its ends in our DFT code, with the learned potential PET-MAD choosing the steps, 2 runs (106 atoms): 1,357 to 2,323 s each on 16 vCPUs (AMD EPYC).", "rev-vdW-DF2 relaxation of a slab in our DFT code (96 atoms): 58 s on 16 vCPUs (AMD EPYC).", "rev-vdW-DF2 single point on a slab in our DFT code, with a search for lower electronic states, 3 runs (96 to 106 atoms): 30 to 759 s each on 16 vCPUs (AMD EPYC).", "r²SCAN+rVV10 single point on a slab in our DFT code, with a search for lower electronic states, 2 runs (96 to 106 atoms): 206 to 335 s each on 16 vCPUs (AMD EPYC).", "optB88-vdW single point on a slab in our DFT code, with a search for lower electronic states, 2 runs (96 to 106 atoms): 52 to 116 s each on 16 vCPUs (AMD EPYC).", "RPBE single point on a slab in our DFT code, with a search for lower electronic states, 2 runs (96 to 106 atoms): 39 to 81 s each on 16 vCPUs (AMD EPYC).", "searches for saddles and their ends with a learned potential, and not DFT (106 atoms): 12 s on one shared H100.", "rev-vdW-DF2 force constants of an adsorbate by finite differences in our DFT code, 2 runs (106 atoms): 993 to 997 s each on 16 vCPUs (AMD EPYC)."]}